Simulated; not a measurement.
{"formula": "Cu2HgCl4", "space_group": "P-42m", "property": "refractive index and optical absorption", "method": {"name": "r²SCAN by independent particles, moved to HSE06's gap, without excitons, local fields, phonons or spin–orbit coupling", "program": "dft", "known_error": "In our tests on 54 crystals with direct gaps over 1.2 eV, it missed the refractive index measured below the gap by 3% on average, while Abbe numbers were about a quarter too high, and absorption near the edge was often only half the measured."}, "notes": ["The onsets share the error of HSE06's gap. In our tests on 80 compounds of Cu or Ag, HSE06 missed the measured gap by 0.35 eV on average, and was usually too narrow.", "The remaining notes are on the crystal's structure and ground state.", "r²SCAN binds monovalent Cu in halides too weakly against divalent Cu and the metal, by 0.3 to 0.5 eV for each Cu atom in our tests against measurement. So it makes the real CuCl, CuBr and CuI unstable, and halides with less Cu too stable.", "r²SCAN puts Cu's and Ag's filled d levels too high, so such a compound's gap is typically 1 to 2 eV too narrow, and can close."], "caution": "Some of these results are doubtful; see the notes after them.", "values": {"refractive_index_at_long_wavelengths": 2.21, "electronic_permittivity": 4.86, "refractive_index_at_589_nm": 2.42, "refractive_index_at_589_nm_by_polarisation": {"across c": 2.25, "along c": 2.73}, "birefringence_at_long_wavelengths": 0.164, "birefringence_at_589_nm": 0.48, "abbe_number": null, "onset_of_direct_absorption_at_1_per_μm_eV": 1.48, "onset_above_band_gap_eV": 0.0, "onset_of_direct_absorption_at_10_per_μm_eV": 2.2, "direct_absorption_at_589_nm_per_μm": 8.7, "efficiency_of_an_ideal_solar_cell_0.5_μm_thick_by_direct_absorption_percent": 31.9}, "structure": {"cell": {"a": 5.304, "c": 6.002}, "sites": [["Cu", "2e", 0.5, 0, 0], ["Hg", "1b", 0.5, 0.5, 0.5], ["Cl", "4n", 0.2394, 0.2394, 0.2242]], "relaxed_in": "r²SCAN", "starting_structure": "a calculated one from the Open Quantum Materials Database"}, "ground_state": {"method": "r²SCAN", "program": "dft", "energy_above_hull_meV_per_atom": 69, "magnetic_order": "none"}, "notes_on_the_results": {"notes": ["Every transition is moved up by 1.16 eV, which makes the least direct gap 1.48 eV, as in HSE06. That is also its band gap.", "The transition across r²SCAN's least direct gap, at Γ, is weak: its Kane energy 2|p|²/m is 0.45 eV, as a mean over polarisations (0.68 across c and 0.00 along c). That is summed over the 2 transitions within about 0.03 eV of the lowest. No transition at that point up to 3.0 eV higher has a mean Kane energy of 1 eV.", "Some polarisation reaches 1 per μm at 1.48 eV, and at 1.64 eV all of them do, a spread of 0.16 eV. By axis, it is first reached at 1.48 eV across c and 1.64 eV along c.", "Up to 8 eV, the mean ε₂, smoothed by 0.1 eV, has peaks of 4.6 at 2.6 eV and 3.1 at 5.6 eV.", "Light of 589 nm lies above the direct gap, so the index there is the real part of a complex one, which we haven't tested and which can change fast with the wavelength. The mean index rises by 0.1316 from 656 to 486 nm, for an Abbe number of 10.8, which doesn't count, since the crystal absorbs at or near those wavelengths.", "Sunlight (AM1.5G) offers 29.6 mA/cm² above the band gap of 1.48 eV, of which a film 500 nm thick on a mirror, with no reflection at its front, absorbs 29.3. With only the radiative loss of a perfect absorber with that gap, a film's efficiency would be 31.9%. That is as uncertain as the absorption near the edge.", "The shift exceeds the gap that it corrects, so the strength of the absorption near the edge is uncertain. If p, d or f levels of Hg form a band edge, spin–orbit coupling mixes them, which can brighten a weak or forbidden transition, though not one that parity forbids, and can shrink the spread between polarisations."]}, "run_times": {"this_property": ["HSE06 single point with band energies (7 atoms, 5×5×5 k-mesh, bands at 6 k-points): 17 s on 16 vCPUs (AMD EPYC).", "r²SCAN single point with independent-particle optics (7 atoms, 192 k-points, 48-point k-mesh for the optics, 75 bands, k·p interpolation between the k-points): 39 s on 4 vCPUs (Intel Xeon).", "r²SCAN single point with independent-particle optics (7 atoms, 192 k-points, 1 k-point for the optics, 10 empty bands): 20 s on 4 vCPUs (Intel Xeon).", "Together these used 8.5 vCPU-minutes."]}}